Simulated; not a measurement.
{"formula": "C7H11Cl3O", "space_group": "P-1", "property": "Bader charges", "method": {"name": "r²SCAN+rVV10, with Bader's analysis of the density", "program": "our DFT code", "known_error": "In our tests on over 100 crystals, our DFT code's and VASP's mean charges of an element differed by 0.01 e in the median, and by about 0.3 e at most, in perchlorates, where our DFT code's match a calculation with all the electrons."}, "notes": ["Sites are numbered by element in the order of the structure's list, and are given only where an element's atoms differ by 0.05 e or more.", "A Bader charge is not an oxidation state: in a salt it's usually smaller, and in an alloy it also counts how the atoms share the space.", "Our own script averages the atoms' charges, and gives any maximum of the density on a bond between two like atoms of a non-metal or metalloid to those atoms.", "The remaining notes are on the crystal's structure and ground state.", "In a crystal of molecules, the gap in r²SCAN+rVV10 was typically 35 to 45% narrower than by G₀W₀ in our tests."], "structure": {"cell": {"a": 5.904, "b": 8.785, "c": 9.393, "alpha": 98, "beta": 100.53, "gamma": 99.05}, "sites": [["C", "2i", -0.0018, 0.3777, 0.3073], ["C", "2i", 0.0265, 0.6485, 0.8591], ["C", "2i", 0.0393, 0.1949, 0.0857], ["C", "2i", 0.2477, 0.3746, 0.3838], ["C", "2i", 0.2766, 0.1785, 0.1659], ["C", "2i", 0.3248, 0.2217, 0.3305], ["C", "2i", 0.4576, 0.1812, 0.7846], ["H", "2i", 0.0481, 0.5101, 0.6548], ["H", "2i", 0.0341, 0.1769, 0.9679], ["H", "2i", 0.0895, 0.8995, 0.8932], ["H", "2i", 0.0874, 0.4472, 0.1104], ["H", "2i", 0.1254, 0.7136, 0.6635], ["H", "2i", 0.2065, 0.6484, 0.9141], ["H", "2i", 0.2227, 0.1256, 0.3682], ["H", "2i", 0.2646, 0.3894, 0.503], ["H", "2i", 0.3669, 0.4732, 0.3621], ["H", "2i", 0.4874, 0.1246, 0.8806], ["H", "2i", 0.5092, 0.2231, 0.3753], ["O", "2i", 0.42, 0.129, 0.1019], ["Cl", "2i", 0.2215, 0.0584, 0.6534], ["Cl", "2i", 0.2853, 0.7941, 0.2879], ["Cl", "2i", 0.3825, 0.3645, 0.8399]], "relaxed_in": "r²SCAN+rVV10", "starting_structure": "a measured one from the Crystallography Open Database"}, "values": {"mean_charges_e": {"C": 0.19, "H": 0.04, "O": -1.21, "Cl": -0.19}, "charges_of_unlike_sites_e": {"C1": 0.02, "C2": 0.02, "C3": -0.03, "C4": 0.03, "C5": 1.0, "C6": -0.03, "C7": 0.35, "H1": 0.0, "H2": 0.03, "H3": 0.06, "H4": 0.0, "H5": 0.0, "H6": 0.01, "H7": 0.04, "H8": 0.0, "H9": 0.01, "H10": 0.24, "H11": 0.04}, "mean_basin_volumes_Å3": {"C": 8.1, "H": 6.4, "O": 17.6, "Cl": 28.9}}, "ground_state": {"method": "r²SCAN+rVV10", "program": "our DFT code", "energy_above_hull_meV_per_atom": 155, "magnetic_order": "none"}, "notes_on_the_results": {"notes": ["The remaining notes are on the crystal's structure and ground state.", "Its volume ends 8% smaller than in the measured structure from which it began. The calculation leaves out thermal and zero-point expansion."]}, "run_times": {"this_property": ["Our DFT code, r²SCAN+rVV10 single point with Bader charges (44 atoms, 96 k-points): 44 s on 16 vCPUs (Intel Xeon)."]}}